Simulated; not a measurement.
{"formula": "ErCuAl", "space_group": "P-62m", "property": "plasma frequency and Fermi velocity", "method": {"name": "r²SCAN", "program": "Our DFT code and BoltzTraP2 26.3.1", "known_error": "In our tests on 28 metals, its plasma frequencies missed the measured ones by 13% in the median and were mostly too high, most of all in the magnets Fe and FeSn, at 1.7 and 2.6 times the measured."}, "notes": ["BoltzTraP2 interpolated the bands from 680 irreducible k-points. The sums over the Fermi surface are at 300 K, without spin–orbit coupling. The plasma frequency is Drude's, unscreened. All electrons are taken to have one mean free path λ, which isn't calculated. Correlations that make electrons heavier are left out.", "The remaining notes are on the crystal's structure and ground state.", "Er is calculated as trivalent, with its 4f electrons held in the core, so their moment and levels are left out. Its PAW file is pslibrary's, regenerated with an added f projector that was set by agreement with VASP."], "caution": "The crystal's structure or ground state is in some doubt; see the notes after the results.", "values": {"plasma_frequency_eV": 4.04, "rms_fermi_velocity_1e5_m_per_s": 4.42, "resistivity_times_mean_free_path_1e-16_ohm_m2": 14.2, "lowest_plasma_frequency_eV": 3.7, "highest_plasma_frequency_eV": 4.65, "resistivity_times_mean_free_path_along_best_axis_1e-16_ohm_m2": 11.1, "resistivity_times_mean_free_path_along_worst_axis_1e-16_ohm_m2": 16.5}, "structure": {"cell": {"a": 6.949, "c": 3.957}, "sites": [["Er", "3f", 0.4151, 0, 0], ["Cu", "1a", 0, 0, 0], ["Cu", "2d", "1/3", "2/3", 0.5], ["Al", "3g", 0.7647, 0, 0.5]], "relaxed_in": "r²SCAN", "starting_structure": "a calculated one from the Materials Project"}, "ground_state": {"method": "r²SCAN", "program": "our DFT code", "energy_above_hull_meV_per_atom": 0, "magnetic_order_without_4f_moments": "none"}, "notes_on_the_results": {"notes": ["The plasma frequency is 3.70 eV in the ab plane and 4.65 along c, with a root mean square of 4.04. On their own k-mesh, these sums have 0.59 states per eV and atom at the Fermi level.", "The resistivity times λ is 16.5 × 10⁻¹⁶ Ω m² in the ab plane and 11.1 along c, with a harmonic mean of 14.2.", "The remaining notes are on the crystal's structure and ground state.", "Learned potentials relaxed some other structures of this formula and put them higher, and DFT didn't calculate them, so one may still be lower."]}, "run_times": {"this_property": ["Our DFT code, r²SCAN single point with band energies, 2 runs (9 atoms, 360 k-points): 25 s (bands at 56 k-points) and 34 s (bands at 126 k-points) on 4 vCPUs (AMD EPYC).", "Our DFT code, r²SCAN single point with band energies, 5 runs (9 atoms, 360 k-points): from 18 s (bands at 320 k-points) to 23 s (bands at 680 k-points) on 16 vCPUs (AMD EPYC), summing to 1.7 min.", "BoltzTraP2, band interpolation and Boltzmann transport, 4 runs (9 atoms): from 7 s (6 bands, 56 irreducible k-points) to 12 s (7 bands, 680 irreducible k-points) on 4 vCPUs (Intel Xeon), summing to 34 s.", "Together these used 33 vCPU-minutes."]}}